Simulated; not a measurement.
{"formula": "La2Au4Zn5", "space_group": "Fmmm", "property": "Bader charges", "method": {"name": "r²SCAN, with Bader's analysis of the density", "program": "our DFT code", "known_error": "In our tests on over 100 crystals, our DFT code's and VASP's mean charges of an element differed by 0.01 e in the median, and by about 0.3 e at most, in perchlorates, where our DFT code's match a calculation with all the electrons."}, "notes": ["Sites are numbered by element in the order of the structure's list, and are given only where an element's atoms differ by 0.05 e or more.", "A Bader charge is not an oxidation state: in a salt it's usually smaller, and in an alloy it also counts how the atoms share the space.", "Our own script averages the atoms' charges, and gives any maximum of the density on a bond between two like atoms of a non-metal or metalloid to those atoms.", "Electrons between the atoms, as in an electride, count as an atom's unless the density has a maximum there.", "The values leave out spin–orbit coupling."], "structure": {"cell": {"a": 5.537, "b": 9.553, "c": 16.741}, "sites": [["La", "8i", 0, 0, 0.3634], ["Au", "16m", 0, 0.1569, 0.1301], ["Zn", "4a", 0, 0, 0], ["Zn", "8e", 0.25, 0.25, 0], ["Zn", "8f", 0.25, 0.25, 0.25]], "relaxed_in": "r²SCAN", "starting_structure": "a calculated one from the Alexandria database"}, "values": {"mean_charges_e": {"La": 1.61, "Au": -0.99, "Zn": 0.15}, "charges_of_unlike_sites_e": {"Zn1": 0.17, "Zn2": 0.08, "Zn3": 0.2}, "mean_basin_volumes_Å3": {"La": 22.9, "Au": 24.0, "Zn": 15.9}}, "ground_state": {"method": "r²SCAN", "program": "our DFT code", "energy_above_hull_meV_per_atom": 11, "magnetic_order": "none"}, "run_times": {"this_property": ["Our DFT code, r²SCAN single point with Bader charges (11 atoms, 405 k-points): 49 s on 4 vCPUs (AMD EPYC)."]}}